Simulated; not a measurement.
{"formula": "LaY2NpO8", "space_group": "P2/m", "property": "refractive index and optical absorption", "method": {"name": "r²SCAN by independent particles, moved to HSE06's gap, without excitons, local fields, phonons or spin–orbit coupling", "program": "dft", "known_error": "In our tests on 54 crystals with direct gaps over 1.2 eV, it missed the refractive index measured below the gap by 3% on average, while Abbe numbers were about a quarter too high, and absorption near the edge was often only half the measured."}, "notes": ["The onsets share the error of HSE06's gap. In our three tests on gaps that end in an empty f level, HSE06 without spin–orbit coupling lay 0 to 1.1 eV above the measured optical gap.", "Coordinates of k are in the reciprocal axes of the conventional cell.", "The remaining notes are on the crystal's structure and ground state.", "The ground state's two gaps alone don't show whether spin–orbit coupling has inverted the bands.", "Where empty 5f levels set the gap, that in r²SCAN can be far narrower than a hybrid functional's, and we haven't tested it against measurement."], "caution": "Some of these results are doubtful; see the notes after them.", "structure": {"cell": {"a": 3.926, "b": 7.501, "c": 5.4, "beta": 93.85}, "sites": [["La", "1a", 0, 0, 0], ["Y", "2l", 0.5, 0.245, 0.5], ["Np", "1b", 0, 0.5, 0], ["O", "2m", 0.4911, 0, 0.7372], ["O", "2n", 0.4562, 0.5, 0.2244], ["O", "4o", 0.0265, 0.2868, 0.7597]], "relaxed_in": "r²SCAN", "starting_structure": "a calculated one from the Alexandria database"}, "values": {"refractive_index_at_long_wavelengths": 2.42, "electronic_permittivity": 5.85, "refractive_index_at_589_nm": 2.77, "refractive_index_at_589_nm_by_polarisation": {"at 14° from c": 2.65, "along b": 2.65, "at 18° from a": 3.0}, "birefringence_at_long_wavelengths": 0.165, "birefringence_at_589_nm": 0.349, "abbe_number": null, "onset_of_direct_absorption_at_1_per_μm_eV": 1.97, "onset_above_band_gap_eV": 0.61, "onset_of_direct_absorption_at_10_per_μm_eV": 2.52, "direct_absorption_at_589_nm_per_μm": 2.4, "efficiency_of_an_ideal_solar_cell_0.5_μm_thick_by_direct_absorption_percent": 17.4}, "ground_state": {"method": "r²SCAN", "program": "dft", "energy_above_hull_meV_per_atom": 64, "magnetic_order": "none"}, "notes_on_the_results": {"notes": ["Every transition is moved up by 1.10 eV, which makes the least direct gap 1.62 eV, as in HSE06. The band gap in HSE06 is 1.37 eV, and without phonons nothing is absorbed between the two.", "The transition across r²SCAN's least direct gap, at a point near k = (0.42, 0.43, −0.02), is forbidden or nearly so: its Kane energy 2|p|²/m is under 0.01 eV. No transition at that point up to 3.0 eV higher has a mean Kane energy of 1 eV.", "Direct absorption that is under 1 per μm, but can still matter in a thick piece, begins at the least direct gap of 1.62 eV.", "Some polarisation reaches 1 per μm at 1.62 eV, but from 1.71 to 1.92 eV none does, and only at 2.08 eV do they all. The first polarisation lies at 20° from a and the last nearly perpendicular to the bc plane, 13° apart. In between, the strongest absorption falls back to 0.46 per μm, at 1.86 eV.", "Up to 9 eV, the mean ε₂, smoothed by 0.1 eV, has peaks of 4.9 at 3.6 eV, 3.9 at 7.0 eV and 4.6 at 8.4 eV.", "Light of 589 nm lies above the direct gap, so the index there is the real part of a complex one, which we haven't tested and which can change fast with the wavelength. The mean index rises by 0.2092 from 656 to 486 nm, for an Abbe number of 8.5, which doesn't count, since the crystal absorbs at or near those wavelengths.", "Sunlight (AM1.5G) offers 34.1 mA/cm² above the band gap of 1.37 eV, of which a film 500 nm thick on a mirror, with no reflection at its front, absorbs 17.9 by direct transitions. With only the radiative loss of a perfect absorber with that gap, a film's efficiency would be 17.4%. That is as uncertain as the absorption near the edge.", "The shift exceeds the gap that it corrects, so the strength of the absorption near the edge is uncertain. With an empty 5f shell, the real absorption can begin far under HSE06's gap. UO₃'s begins about 1 eV under it (Wei et al., Chem. Sci. 16, 6744, 2025), and uranyl salts absorb from 2.5 eV (Skrodzki et al., Sci. Rep. 8, 11629, 2018), though our HSE06 gives UO₂F₂ a gap of 5.0 eV. If p, d or f levels of Np form a band edge, spin–orbit coupling mixes them, which can brighten a weak or forbidden transition, though not one that parity forbids, and can shrink the spread between polarisations. r²SCAN misplaces the f levels of La and Np, so the transitions from or to them are unreliable.", "Spin–orbit coupling, which is left out, narrows the least direct gap by 0.18 eV, and may move the onsets by as much. The absorption at 589 nm could then be much stronger.", "A weaker band lies below the main absorption, and the onset at 1 per μm may be either's."]}, "run_times": {"this_property": ["HSE06 single point with band energies (12 atoms, 108 k-points, bands at 9 k-points): 5.0 min on 16 vCPUs (Intel Xeon).", "r²SCAN single point with independent-particle optics, 2 runs (12 atoms, 216 k-points): 66 s (1 k-point for the optics, 50 empty bands) and 11 min (70 empty bands, k·p interpolation between the k-points) on 4 vCPUs (Intel Xeon).", "Together these used 2.2 vCPU-hours."]}}